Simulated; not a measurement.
{"formula": "Ag2As3Se6", "space_group": "C2/m", "property": "optical response and colour of a metal", "method": {"name": "r²SCAN", "program": "dft", "known_error": "In our tests on 21 metals, its reflectance near 633 nm missed the measured one by 4 percentage points in the median, but by 19 to 28 in copper, TiN and AuAl₂, and in an earlier test by 38 in VN."}, "notes": ["The spectrum is that of independent particles, without local fields or spin–orbit coupling. The free electrons' damping isn't calculated, but taken as 0.1 eV. The transitions between bands are smeared by 0.1 eV, and their lifetimes, which would smooth peaks and dips, are left out.", "A reflectance is a flat surface's at normal incidence, and the colour is that of its mirror reflection in daylight. They and ε are means over polarisations. The film is free-standing and has that mean ε, and the sunlight is AM1.5G. The sphere is far smaller than the wavelength, and a value for a range is a mean over photon energy.", "The lowest plasmon is taken as the first energy at which ε₁ rises through zero with an ε₂ under 2, or under 5 if that zero is sharp. The strongest peak of energy loss can lie far higher. Over 8 eV ε₁ often grazes zero, so the plasmon can be many eV wide, and another zero could have counted. Its energy hasn't been tested against measurement."], "structure": {"cell": {"a": 6.598, "b": 11.46, "c": 6.927, "beta": 109.12}, "sites": [["Ag", "4g", 0, 0.1645, 0], ["As", "2c", 0, 0, 0.5], ["As", "4h", 0, 0.3292, 0.5], ["Se", "4i", 0.25, 0, 0.2605], ["Se", "8j", 0.2462, 0.1682, 0.7362]], "relaxed_in": "r²SCAN", "starting_structure": "a calculated one from the Alexandria database"}, "values": {"unscreened_plasma_energy_of_free_electrons_eV": 3.13, "least_unscreened_plasma_energy_over_polarisations_eV": 2.4, "polarisation_of_plasmon_and_onset": "in the direction in which the crystal conducts best", "lowest_plasmon_eV": 18.12, "interband_onset_eV": null, "reflectance_percent": {"450 nm": 61, "550 nm": 55, "633 nm": 50, "650 nm": 49}, "permittivity_at_633_nm": {"ε1": 23, "ε2": 18}, "interband_ε2": {"0.5 eV": 13, "0.75 eV": 6.6, "1 eV": 7.6, "1.25 eV": 8.9, "1.5 eV": 8.8, "2 eV": 19, "3 eV": 34, "5 eV": 4.1}, "colour_CIELAB": {"L*": 79, "a*": -1, "b*": -6, "C*": 6}, "sunlight_absorbed_by_an_opaque_piece_percent": 50, "daylight_through_a_10_nm_film_percent": 15, "width_of_hyperbolic_range_eV": 0.0, "absorption_of_a_small_sphere_in_water_um2_per_um3": {"400 to 700 nm": 5.7, "700 to 1350 nm": 2.5}, "mean_interband_ε2_from_800_to_2500_nm": 8.2}, "ground_state": {"method": "r²SCAN", "program": "dft", "energy_above_hull_meV_per_atom": 62, "magnetic_order": "none"}, "notes_on_the_results": {"notes": ["The free electrons' plasma energy is 3.13 eV (3.6 at 10° from a, 3.3 along b and 2.4 at 29° from c). The plasmon is given for light polarised in the direction in which the crystal conducts best. That polarisation's ε₁ first rises through zero at 0.74 eV, but with an ε₂ of 8.6 that is too damped to count as a plasmon. The lowest zero that is sharp, or has little loss, is the plasmon at 18.12 eV.", "Up to 8 eV, the mean ε₂ of the transitions between bands has local peaks of 35 at 2.8 eV and 2.9 at 6.6 eV. For light polarised in the direction in which the crystal conducts best, the ε₂ of the transitions between bands is already over 1 at 0.3 eV, the lowest energy that is looked at, so no onset is given. A clear window, in which it stays under 1 just above the plasmon, is looked for only where the plasmon lies under 5 eV.", "At 633 nm, depending on the polarisation, the reflectance runs from 44 to 54%, a contrast of 9 points by the unrounded values.", "Between 0.5 and 5 eV, a small sphere of it in water absorbs with its most prominent peak at 0.71 eV, where its cross-section for each volume is 7.4 μm² per μm³ and ε is 0.87 + 6.4i for the polarisation that absorbs most. By 5 eV that cross-section has risen further, to 87. The sphere's plasmon needs ε₁ near −3.5 and a small ε₂.", "From 2.67 eV to 3.22 eV, ε₁ is negative for one polarisation and positive for another, and that is the widest of several such stretches. But to count as hyperbolic it has to be larger in size than ε₂ in both, and no such range is 0.05 eV wide. Within that stretch it comes nearest at 3.01 eV, where ε is −9.2 + 33i at 7° from a and 10 + 37i nearly perpendicular to the ab plane."]}, "run_times": {"this_property": ["r²SCAN single point with independent-particle optics (11 atoms, 294 k-points, 160 bands, k·p interpolation between the k-points): 72 s on 16 vCPUs (AMD EPYC)."]}}